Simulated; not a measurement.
{"formula": "Li4HP5O15", "space_group": "P-1", "property": "Bader charges", "method": {"name": "r²SCAN, with Bader's analysis of the density", "program": "our DFT code", "known_error": "In our tests on over 100 crystals, our DFT code's and VASP's mean charges of an element differed by 0.01 e in the median, and by about 0.3 e at most, in perchlorates, where our DFT code's match a calculation with all the electrons."}, "notes": ["Sites are numbered by element in the order of the structure's list, and are given only where an element's atoms differ by 0.05 e or more.", "A Bader charge is not an oxidation state: in a salt it's usually smaller, and in an alloy it also counts how the atoms share the space.", "Our own script averages the atoms' charges, and gives any maximum of the density on a bond between two like atoms of a non-metal or metalloid to those atoms.", "The remaining notes are on the crystal's structure and ground state.", "The gap in r²SCAN is typically 20 to 30% too narrow, by our tests."], "values": {"mean_charges_e": {"Li": 0.92, "H": 0.68, "P": 3.88, "O": -1.58}, "charges_of_unlike_sites_e": {"O1": -1.59, "O2": -1.58, "O3": -1.58, "O4": -1.59, "O5": -1.58, "O6": -1.58, "O7": -1.61, "O8": -1.59, "O9": -1.6, "O10": -1.61, "O11": -1.58, "O12": -1.61, "O13": -1.6, "O14": -1.49, "O15": -1.54}, "mean_basin_volumes_Å3": {"Li": 3.2, "H": 1.1, "P": 2.8, "O": 15.4}}, "structure": {"cell": {"a": 6.615, "b": 7.258, "c": 11.413, "alpha": 72.49, "beta": 83.66, "gamma": 85.56}, "sites": [["Li", "2i", 0.0738, 0.1033, 0.3239], ["Li", "2i", 0.1131, 0.139, 0.0549], ["Li", "2i", 0.1869, 0.1879, 0.765], ["Li", "2i", 0.2212, 0.211, 0.5126], ["H", "2i", 0.4613, 0.1967, 0.9193], ["P", "2i", 0.1089, 0.5241, 0.1406], ["P", "2i", 0.2091, 0.6232, 0.5498], ["P", "2i", 0.2974, 0.7412, 0.2742], ["P", "2i", 0.3577, 0.7796, 0.9385], ["P", "2i", 0.4294, 0.8442, 0.671], ["O", "2i", 0.0366, 0.7677, 0.5477], ["O", "2i", 0.0648, 0.332, 0.8847], ["O", "2i", 0.0769, 0.3149, 0.1672], ["O", "2i", 0.1308, 0.8938, 0.2451], ["O", "2i", 0.1781, 0.4121, 0.5971], ["O", "2i", 0.1949, 0.9345, 0.9286], ["O", "2i", 0.229, 0.5485, 0.25], ["O", "2i", 0.2593, 0.9939, 0.6567], ["O", "2i", 0.2823, 0.5782, 0.0248], ["O", "2i", 0.3319, 0.6639, 0.4158], ["O", "2i", 0.36, 0.1023, 0.3807], ["O", "2i", 0.3816, 0.6674, 0.6241], ["O", "2i", 0.4324, 0.7299, 0.8161], ["O", "2i", 0.4433, 0.1874, 0.0135], ["O", "2i", 0.4951, 0.2122, 0.7911]], "relaxed_in": "r²SCAN", "starting_structure": "a calculated one from the Materials Project"}, "ground_state": {"method": "r²SCAN", "program": "our DFT code", "energy_above_hull_meV_per_atom": 0, "magnetic_order": "none"}, "run_times": {"this_property": ["Our DFT code, r²SCAN single point with Bader charges (50 atoms, 84 k-points): 50 s on 16 vCPUs (AMD EPYC)."]}}